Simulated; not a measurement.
{"formula": "CaAl2S4", "space_group": "Fddd", "property": "vacancy", "of": {"defect": "S vacancy", "site": ["S", "32h", 0.004, 0.3445, 0.4988], "charge": 0}, "method": {"name": "r²SCAN supercell, relaxed in a fixed cell", "program": "dft", "known_error": "In 25 pure metals the vacancy's energy was 0.3 eV from the measured one on average and up to 1.1 eV off, and five vacancies other than O's in compounds with a gap were 0.2 to 1.1 eV too low; no alloy or metallic compound was checked, and of magnetic compounds only two oxides, whose O vacancies were 0.3 and 0.9 eV too high."}, "notes": ["It is in a supercell of 112 atoms that repeats every 12.1 Å.", "In the compound the chemical potential of S is at most its element's, and wherever it is lower, the vacancy costs less by as much.", "Only the neutral defect was calculated, though in a crystal with a gap a charged one may cost less.", "An element's sites are numbered in the order in which the structure lists them.", "The remaining notes are on the crystal's structure and ground state.", "The gap in r²SCAN is typically 20 to 30% too narrow, by our tests."], "structure": {"origin_choice": 2, "cell": {"a": 12.084, "b": 20.072, "c": 20.233}, "sites": [["Ca", "8a", 0.125, 0.125, 0.125], ["Ca", "8b", 0.125, 0.125, 0.625], ["Ca", "16g", 0.125, 0.125, 0.3731], ["Al", "32h", 0.0841, 0.3038, 0.2499], ["Al", "32h", 0.1228, 0.2615, 0.7505], ["S", "32h", 0.001, 0.0002, 0.9155], ["S", "32h", 0.0011, 0.2503, 0.6661], ["S", "32h", 0.004, 0.3445, 0.4988], ["S", "32h", 0.0146, 0.079, 0.7509]], "relaxed_in": "r²SCAN", "starting_structure": "a calculated one from the Materials Project"}, "values": {"formation_energy_with_its_atom_put_in_its_element_eV": 3.45, "the_same_with_no_atom_moved_eV": 4.52, "element_as": "orthorhombic S₈ (space group Fddd)", "change_of_net_moment_muB": 0.0}, "ground_state": {"method": "r²SCAN", "program": "dft", "energy_above_hull_meV_per_atom": 0, "magnetic_order": "none"}, "notes_on_the_results": {"notes": ["Of the sites that DFT relaxed, the cheapest is S3.", "Relaxing moves the nearest atoms: 2 Al by 0.37 to 0.50 Å inwards. The only distance that shortens by 0.4 Å or more, to under 3.6 Å, is Al–Al, from 3.74 to 2.74 Å.", "The crystal's gap in r²SCAN is 3.88 eV, and the vacancy leaves 2.0 electrons in it, about 0.6 eV above the valence band.", "A learned potential (PET-OMat) gave DFT its first guesses, and found no other low minimum by pushing the atoms around this vacancy. From the undistorted crystal, DFT reached the same energy. Also relaxed: S4, 0.30 eV higher (its largest move is Al's 0.48 Å, its shortest new contact is Al–Al at 2.89 Å and its highest filled level lies about 0.6 eV above the valence band); S1, 0.39 eV higher (its largest move is Al's 0.23 Å and its highest filled level lies about 1.1 eV above the valence band); S2, 0.49 eV higher (its largest move is Al's 0.23 Å and its highest filled level lies about 1.1 eV above the valence band)."]}, "run_times": {"this_property": ["The learned potential PET-OMat, relaxations of a supercell with a vacancy (111 atoms, 4 defect positions): 74 s on 16 vCPUs (AMD EPYC).", "r²SCAN relaxation in a fixed cell, 7 runs (2 k-points): from 24 s (111 atoms, 4 steps) to 41 s (111 atoms, 8 steps) on 16 vCPUs (AMD EPYC), summing to 3.5 min.", "r²SCAN single point, 18 runs: from 9 s (111 atoms, 2 k-points) to 49 s (111 atoms, 8 k-points) on 16 vCPUs (AMD EPYC), summing to 7.5 min.", "r²SCAN single point (56 atoms, 4 k-points): 23 s on 4 vCPUs (AMD EPYC).", "Together these used 3.3 vCPU-hours.", "Its runs, timed or not, include those on the perfect crystal, but not any shared ones behind its element's energy."]}}